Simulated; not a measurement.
{"material": "amorphous Al₆₈Ti₂₀Si₁₂ oxide", "nominal_atomic_percent": {"Al": 25.56, "O": 62.41, "Si": 4.51, "Ti": 7.52}, "how_its_cells_were_made": "The learned potential PET-MAD-S 1.6 cooled 6 melts of about 102 atoms (starting temperature 2900 to 3400 K) at 64 to 75 K/ps, with its pressure corrected to DFT's, to 45% of their starting temperature, and then to 300 K in a few ps. VASP, in r²SCAN+rVV10 without spin, then relaxed each glass's atoms and volume at 0 K. Springs kept the hot anions from pairing. So fast a quench leaves more disorder than a real glass has, and the composition may really crystallise or unmix.", "cell": "Number 4 of 6. One cell's values scatter about the glass's.", "atoms_in_the_cell": {"Al": 26, "O": 63, "Si": 4, "Ti": 8}, "structure": {"method": "A learned potential's quench, last relaxed in r²SCAN+rVV10 by our DFT code.", "cubic_cell_side_angstrom": 10.235, "positions_angstrom": {"Al": [[7.69, 3.43, 8.3], [8.75, 2.87, 1.82], [2.11, 8.36, 7.45], [9.41, 0.53, 3.34], [9.99, 7.92, 9.5], [3.44, 5.05, 1.18], [6.11, 4.55, 6.14], [2.72, 8.12, 1.77], [1.86, 9.45, 4.33], [2.19, 6.03, 4.22], [5.64, 7.63, 1.02], [7.07, 8.92, 8.28], [8.75, 7.34, 6.85], [2.11, 1.08, 6.28], [1.37, 9.97, 10.16], [8.61, 0.73, 9.25], [7.12, 0.35, 1.16], [2.98, 4.15, 6.4], [8.19, 5.45, 0.52], [9.41, 0.05, 6.45], [4.77, 10.05, 3.14], [8.41, 8.01, 2.25], [0.47, 2.63, 7.9], [9.99, 7.8, 4.41], [4.55, 2.49, 4.94], [7.71, 2.28, 5.11]], "O": [[8.45, 9.79, 2.14], [9.05, 2.3, 8.48], [9.74, 8.58, 6.08], [8.13, 0.02, 7.6], [2.15, 3.63, 1.72], [5.45, 7.18, 2.95], [5.86, 5.58, 7.57], [0.22, 9.42, 3.69], [3.14, 9.3, 3.06], [7.08, 7.95, 6.49], [0.52, 0.94, 7.15], [0.95, 7.22, 8.24], [3.99, 8.44, 0.59], [3.71, 7.7, 7.83], [4.4, 0.74, 9.47], [5.84, 1.79, 1.03], [10.14, 3.41, 5.13], [2.07, 2.74, 7.02], [7.22, 4.12, 1.59], [4.63, 4.36, 2.31], [7.67, 2.28, 3.26], [8.07, 8.03, 4.03], [5.49, 9.72, 7.51], [3.83, 5.89, 4.87], [5.9, 9.46, 1.92], [8.84, 0.9, 5.01], [9.59, 4.39, 1.39], [9.83, 7.02, 2.71], [1.65, 1.16, 4.51], [7.91, 4.86, 9.19], [2.73, 6.4, 2.38], [9.76, 6.47, 0.23], [7.39, 7.04, 1.18], [6.44, 5.94, 5.0], [10.16, 2.03, 2.69], [6.25, 1.45, 5.64], [9.38, 6.12, 5.69], [6.17, 2.66, 8.78], [9.97, 9.76, 9.56], [8.39, 1.61, 0.65], [3.91, 1.07, 5.99], [4.72, 5.97, 0.27], [1.24, 3.32, 9.43], [5.87, 3.73, 4.32], [2.2, 9.46, 6.1], [7.59, 3.57, 6.44], [1.29, 8.48, 0.84], [1.92, 1.19, 0.62], [5.34, 9.39, 4.82], [8.52, 7.74, 8.51], [1.65, 5.3, 5.87], [0.95, 4.95, 3.47], [7.21, 9.93, 9.79], [5.79, 7.9, 9.27], [1.96, 5.63, 0.21], [2.39, 9.55, 8.77], [4.64, 3.62, 6.4], [3.8, 3.14, 10.16], [3.04, 5.17, 8.06], [1.53, 7.6, 4.52], [0.05, 4.44, 7.56], [2.93, 3.36, 4.56], [4.81, 1.56, 3.38]], "Si": [[2.23, 2.72, 0.36], [5.3, 0.24, 6.11], [5.11, 2.14, 9.82], [0.09, 4.81, 5.95]], "Ti": [[1.4, 5.35, 8.76], [6.49, 7.78, 4.8], [0.58, 5.67, 1.73], [4.26, 9.23, 9.09], [4.72, 6.32, 8.63], [5.09, 5.56, 3.69], [1.27, 2.93, 3.78], [6.01, 3.05, 2.47]]}}, "density": {"method": "The volume that VASP's r²SCAN+rVV10 gave after the learned potential's quench.", "known_error": "It was 4% from the measured density (root mean square) in 45 oxide glasses and dense films.", "g_per_cm3": 3.41}, "thermal_conductivity": {"method": "Calculated by the harmonic theory of Allen and Feldman, in r²SCAN+rVV10 without spin, by our plane-wave PAW DFT code. That relaxed the cell's atoms again at its volume, to 0.003 eV/Å, and found its force constants by perturbation theory, at 500 eV and Γ. They were interpolated to 4×4×4 wavevectors, with the long-ranged forces of the Born charges. A mode's diffusivity sums its couplings to the others by the heat flux, and we gave that sum's delta function a Gaussian's standard deviation of 1.5 meV, which is four spacings of the lower half of the modes. The modes have Bose–Einstein statistics, and the structure is frozen at every temperature. Anharmonicity, the long free paths of sound waves, any electrons' heat and a film's interfaces are left out.", "known_error": "It usually reads low, and it failed its check on films. For about 55 bulk oxide glasses at room temperature, it gave a median 0.8 of the measured value, and 0.65 to 1.1 for eight in ten. About a quarter of those were measured as diffusivities, which we multiplied by our own heat capacities. For 19 oxide and nitride films the median was 0.8 too, but that range was 0.5 to 1.6, and it predicted the changes between one laboratory's films no better than assuming none. In–Zn and In–Ga–Zn oxides read 0.45 to 0.75, and no oxide of Hf or Zr could be checked. Other temperatures are nearly unchecked, and the cold values can be much lower still, as Si₃N₄'s was at 100 K.", "at_300_k_w_per_m_k": 1.44, "along_x_y_and_z_at_300_k_w_per_m_k": [1.48, 1.49, 1.34], "by_temperature_w_per_m_k": {"100 K": 0.546, "150 K": 0.871, "200 K": 1.12, "250 K": 1.3, "300 K": 1.44, "400 K": 1.61, "500 K": 1.71, "600 K": 1.77}}, "dielectric_response": {"method": "Perturbation theory in r²SCAN+rVV10 by our DFT code, on a shifted 2×2×2 mesh, with the ions' part from the harmonic modes at Γ. One soft mode can dominate that part in a cell.", "known_error": "These weren't themselves checked against measurements. In 356 oxide cells both constants were a median 2% above those of a method in VASP, whose static constant erred by about 25% against measured oxides. That one was 1.6 to 1.8 times too high for five of nine films with much La or Zr, and only 0.4 to 0.6 of the four highest measured constants, those of Nb₂O₅, SrTa₂O₆, LaLuO₃ and a bismuth borate.", "electronic_dielectric_constant": 3.43, "static_dielectric_constant": 13.4, "mean_born_charges_e": {"Al": 3.0, "O": -2.01, "Si": 3.52, "Ti": 4.31}}, "run_times": ["r²SCAN+rVV10 relaxation, perturbation theory with a field and Allen–Feldman sums in our DFT code (101 atoms): 341 s on 16 vCPUs (AMD EPYC)."]}